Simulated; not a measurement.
{"title": "On bare amorphous Al₂O₃, Ga(CH₃)₃ converts the oxide: one Al atom leaves with CH₃ ligands, and the rest of the reagent stays", "sort": "conversion", "process": "A model of a step in thermal atomic layer etching. Materials and reagents are varied systematically, so this pair needn't be a known or workable etch.", "surface": "bare amorphous Al₂O₃. The reacting atom is one of the top Al atoms, chosen for its low coordination. It starts with 3 O as neighbours.", "notation": "Each energy is that of its equation's right side less the left, so it's negative where energy is released. What isn't in square brackets is a gas.", "series": [{"series": "On oxides, Ga(CH₃)₃ converts the oxide: a metal atom leaves with CH₃ ligands, and the rest of the reagent stays", "what_changes": "the surface", "here": "bare amorphous Al₂O₃"}], "method": {"slab": "The slab was cut from a glass that the learned potential PET-MAD-S 1.6 quenched from the melt, and that r²SCAN+rVV10 relaxed to zero stress. Its lower part is held, and carries three split water molecules. That potential placed the water, and annealed the slab, and r²SCAN+rVV10 then chose among several forms. For this record DFT relaxed all but the 52 held atoms of the slab's 99 (Al₃₆H₆O₅₇), in a periodic cell of 10.36 by 10.70 Å at 90° (1.11 nm²) that is 30 Å high.", "dft": "Plane-wave PAW DFT in our DFT code, with a cutoff of 570 eV (around which the plane waves fade out), the Γ point alone, Gaussian smearing of 0.02 eV and a dipole correction. Each gas is one molecule in a box, at the same cutoff. Structures were converged on r²SCAN+rVV10's own forces, to 0.03 eV/Å unless a doubt says otherwise, by our optimiser, in which a learned potential only chooses the next point. Each energy is then a single point with a search for lower electronic states, magnetic ones included. The values in HSE06-D3(BJ), rev-vdW-DF2, RPBE and ωB97M-V are such single points on r²SCAN+rVV10's structures, and not those methods' own minima or saddles. RPBE has no dispersion term, so can put a state that dispersion binds, as it does a large adsorbed molecule, far too high.", "search": "Each changed surface was searched with the potential PET-MAD-S 1.6, learned from r²SCAN without spin, with D3(BJ) added, in 432 relaxations from random starts, short hot dynamics, ligands placed anew and hops of anions. Only forms in which every ligand is whole and bonded to some metal atom or the new centre, and no other metal atom has moved by over 1.6 Å, were counted. Those counts include a deeper search, from new starts and with more moves of anions, for the surface with 1 Ga in place of its Al atom. Molecules' shapes and spins were searched with the learned potential OrbMol-v2. DFT relaxed the lowest one or few of each, and its own lowest is given. A lower form may exist."}, "known_errors": ["This sort of step hasn't been checked against measurements on surfaces.", "A search with twice the effort and another seed led DFT to a form of one of the changed surfaces over 0.1 eV lower in 11 of 46 repeated cases (by up to 1.33 eV). Those repeats were made without any deeper search. On halides, slabs with 1.5 to 2.1 times the atoms changed 12 cases' energies by 0.076 eV on average (2.1% of their mean size), and by at most 0.22. VASP, on the same structures and where it found the same total moments, changed 26 cases' energies by 0.035 eV on average (1.3% of their mean size), and by at most 0.18. A finer k-mesh changed 24 cases' energies by 0.007 eV on average (0.2% of their mean size), and by at most 0.08.", "With two or more ligands on the atom, one search alone can miss a far lower form. ", "Molecules and crystals passed our check of the changes between like cases, against measured or tabulated enthalpies, which include the vibrations that these energies lack. r²SCAN+rVV10's mean errors, with their shares of the enthalpies' mean size, were 0.17 eV (5%) for 19 sublimations of halides, 0.10 eV (9%) for 13 gaseous dimers and adducts, 0.31 eV (33%) for 9 gas reactions that each exchange two to four F for Cl (half of it from InF₃ alone) and 0.33 eV (35%) for 4 reactions that form gaseous acetylacetonates. In the first two groups its values mostly lie above the enthalpies. On r²SCAN+rVV10's structures the four shares were 4, 8, 50 and 52% in HSE06-D3(BJ); 11, 10, 39 and 46% in rev-vdW-DF2; 43, 42, 41 and 53% in RPBE; 4, 5, 35 and 24% in ωB97M-V.", "Energies are electronic ones, extrapolated to no smearing, with no zero-point, thermal or entropy terms and no spin–orbit coupling. They hold for this slab and coverage, and the slab's size wasn't varied for this case.", "These are differences between minima. No barrier was calculated, nor any decomposition of the ligands, and each gas is the one written molecule, though some would condense or form larger ones.", "A conversion counts from the free reagent and the bare surface, so it includes the binding of all that stays. The merely adsorbed reagent may lie far lower, so a negative value doesn't show that the oxide is etched."], "doubts": ["This is one patch of 1.1 nm² of one glass, whose sites differ from each other and from other patches'."], "values": [{"quantity": "energy of the conversion", "definition": "[the starting surface] + Ga(CH₃)₃ → [the surface with 1 Ga in place of its Al atom] + Al(CH₃)₃", "eV": {"r²SCAN+rVV10": 2.12, "HSE06-D3(BJ)": 2.11, "rev-vdW-DF2": 2.09, "RPBE": 2.02, "ωB97M-V": 2.19}, "agreement": "The 4 methods with dispersion agree on the sign, and span 0.10 eV, or 5% of r²SCAN+rVV10's value. RPBE, without dispersion, has the same sign as r²SCAN+rVV10."}], "states": {"about": "All of these are r²SCAN+rVV10's, unless a key names another method. An atom's number is its place in the cell, and a bonded neighbour is any atom within about 1.3 times the sum of the covalent radii. A slab's gap and edges are those of the whole thin slab at its k-points, surface states and underside included, so they aren't the material's own. Where a molecule has no bound empty level, its LUMO is a state of its box. The dipole is the whole cell's, and is positive where its positive end is on top. Numbers differ from state to state. Positions are those of the reacting atom, its ligands and their bonded neighbours, or of the atoms around a vacancy, with the vacuum along +z.", "each": [{"state": "the starting surface", "formula": "Al₃₆H₆O₅₇", "bonded_neighbours_Å": {"Al88": "O71 1.67, O82 1.67, O61 1.76"}, "bonds_that_tie_it_to_the_surface_Å": {"Al88": [1.67, 1.67, 1.76]}, "bader_charges_e": {"Al88": 2.54}, "gap_eV": {"r²SCAN+rVV10": 4.33, "HSE06-D3(BJ)": 5.39}, "band_edges_from_the_vacuum_eV": {"r²SCAN+rVV10": {"highest_filled": -7.2, "lowest_empty": -2.87}, "HSE06-D3(BJ)": {"highest_filled": -8.03, "lowest_empty": -2.64}}, "dipole_e_Å": -0.65, "positions_Å": "O61 0.70 5.59 14.79; O71 -1.60 6.80 16.09; O82 1.18 8.15 15.52; Al88 -0.02 6.99 15.59"}, {"state": "Ga(CH₃)₃", "formula": "GaC₃H₉", "bonded_neighbours_Å": {"Ga1": "C2 1.96, C10 1.96, C6 1.96"}, "bader_charges_e": {"Ga1": 1.31, "C10": -0.41}}, {"state": "the surface with 1 Ga in place of its Al atom", "formula": "Al₃₅GaH₆O₅₇", "bonded_neighbours_Å": {"Ga99": "O71 1.72, O82 1.74, O61 1.87"}, "bonds_that_tie_it_to_the_surface_Å": {"Ga99": [1.72, 1.74, 1.87]}, "bader_charges_e": {"Ga99": 1.88}, "gap_eV": {"r²SCAN+rVV10": 4.33, "HSE06-D3(BJ)": 5.4}, "band_edges_from_the_vacuum_eV": {"r²SCAN+rVV10": {"highest_filled": -7.23, "lowest_empty": -2.9}, "HSE06-D3(BJ)": {"highest_filled": -8.05, "lowest_empty": -2.65}}, "dipole_e_Å": -0.64, "positions_Å": "O61 0.71 5.59 14.79; O71 -1.70 6.81 16.18; O82 1.21 8.21 15.60; Ga99 -0.06 7.04 15.69"}, {"state": "Al(CH₃)₃", "formula": "AlC₃H₉", "bonded_neighbours_Å": {"Al1": "C2 1.95, C10 1.95, C6 1.95"}, "bader_charges_e": {"Al1": 2.35, "C2": -0.75, "C6": -0.75, "C10": -0.75}, "homo_lumo_gap_eV": {"r²SCAN+rVV10": 5.76, "HSE06-D3(BJ)": 6.41}, "positions_Å": "Al1 8.61 8.16 8.60; C2 8.59 7.18 6.91; H3 7.78 6.46 6.83; H4 8.52 7.86 6.05; H5 9.53 6.63 6.78; C6 7.42 7.62 10.05; H7 7.60 6.58 10.34; H8 7.52 8.23 10.95; H9 6.37 7.66 9.74; C10 9.84 9.66 8.85; H11 9.34 10.53 9.27; H12 10.62 9.39 9.57; H13 10.35 9.97 7.93"}]}, "run_times": ["r²SCAN+rVV10 relaxation in our DFT code, with the learned potential PET-MAD choosing the steps, 2 runs (99 atoms): 61 to 83 s each on 16 vCPUs (AMD EPYC, Intel Xeon).", "r²SCAN+rVV10 single point in our DFT code, with a search for lower electronic states, 2 runs (99 atoms): 62 to 110 s each on 16 vCPUs (AMD EPYC, Intel Xeon).", "search for low forms with the learned potential PET-MAD and D3(BJ), 4 runs (99 to 101 atoms): 2,247 to 4,111 s each on 16 vCPUs (AMD EPYC).", "search for low forms with the learned potential PET-MAD and D3(BJ), 2 runs (99 atoms): 2,168 to 2,262 s each on 32 vCPUs (AMD EPYC).", "rev-vdW-DF2 single point in our DFT code, with a search for lower electronic states, 2 runs (99 atoms): 32 to 41 s each on 16 vCPUs (AMD EPYC).", "RPBE single point in our DFT code, with a search for lower electronic states, 2 runs (99 atoms): 28 to 36 s each on 16 vCPUs (AMD EPYC, Intel Xeon).", "HSE06-D3(BJ) single point in our DFT code, with a search for lower electronic states (99 atoms): 18 s on one H200.", "ωB97M-V single point in our DFT code, with a search for lower electronic states (99 atoms): 24 s on one H200.", "search for a molecule's low forms with the learned potential OrbMol-v2, 2 runs (13 atoms): 18 to 24 s each on 8 vCPUs (AMD EPYC).", "r²SCAN+rVV10 relaxation of a molecule in our DFT code, with the learned potential OrbMol-v2 choosing the steps, 2 runs (13 atoms): 18 to 20 s each on 16 vCPUs (AMD EPYC).", "r²SCAN+rVV10 single point of a molecule in our DFT code, with a search for lower electronic states, 2 runs (13 atoms): 48 to 50 s each on 8 vCPUs (AMD EPYC).", "rev-vdW-DF2 single point of a molecule in our DFT code, with a search for lower electronic states, 2 runs (13 atoms): 28 to 33 s each on 8 vCPUs (AMD EPYC).", "RPBE single point of a molecule in our DFT code, with a search for lower electronic states, 2 runs (13 atoms): 14 to 19 s each on 8 vCPUs (AMD EPYC).", "HSE06-D3(BJ) single point of a molecule in our DFT code, with a search for lower electronic states (13 atoms): 14 s on one H200.", "ωB97M-V single point of a molecule in our DFT code, with a search for lower electronic states, 2 runs (13 atoms): 19 s each on one H200.", "HSE06-D3(BJ) single point in our DFT code, with a search for lower electronic states (99 atoms): 215 s on 16 vCPUs (Intel Xeon).", "ωB97M-V single point in our DFT code, with a search for lower electronic states (99 atoms): 443 s on 16 vCPUs (AMD EPYC).", "HSE06-D3(BJ) single point of a molecule in our DFT code, with a search for lower electronic states (13 atoms): 41 s on 8 vCPUs (AMD EPYC).", "a run of our DFT code that needed more memory (13 atoms): 31 s on 8 vCPUs (AMD EPYC)."]}